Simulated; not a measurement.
{"formula": "HgPd3O6", "space_group": "Cmmm", "property": "orbital make-up of the electronic states", "method": {"name": "r²SCAN, with Löwdin's projections of the states", "program": "our DFT code", "known_error": "In our tests on 61 crystals, our DFT code and VASP agreed within 0.05 eV on a centre and 1 point on a share nine times in ten, but another choice of orbitals often changes a share by 10 to 60% of itself, and typically moves a centre by 0.1 eV, or by 0.3 for an early metal's d and 0.7 for a metal's p."}, "notes": ["Our DFT code projects the states on free atoms' orbitals, made orthogonal by Löwdin's method, and our own script averages over energy, so counts and shares are approximate.", "A shell's centre is the mean energy of the middle 80% of its filled states, over all its element's atoms, and its marks are the means around their 10% and 90% points. Its count includes its share of the bonds, so a formally empty shell has one too.", "What a shell has below the lowest energy that is counted, as in the 2s bands of N, O and F, is left out, so its count can be short.", "Energies are from the valence-band top, and states are counted down to −12 eV, or −17 for Hg 5d. A shell may have gaps between its marks, so its centre is a mean and needn't be a level. Weight in a distant band can pull a mark far out, and the centre too.", "The shares of the highest filled and the lowest empty state are means over any states that are degenerate with them. Those within 0.3 eV can differ, since a flatter band nearby can outweigh that state.", "The rest of the states lies in shells that aren't named, such as most elements' outer s, or in no orbital, as between the atoms. Most metals' empty p shells aren't projected on, so their neighbours' counts and shares take in part of that weight.", "These states are calculated without spin–orbit coupling, which would split Hg 5d."], "caution": "The crystal's structure or ground state is in some doubt; see the notes after the results.", "structure": {"cell": {"a": 7.278, "b": 10.327, "c": 3.107}, "sites": [["Hg", "2a", 0, 0, 0], ["Pd", "2b", 0.5, 0, 0], ["Pd", "4f", 0.25, 0.25, 0.5], ["O", "4j", 0, 0.1708, 0.5], ["O", "8p", 0.2024, 0.3711, 0]], "relaxed_in": "r²SCAN", "starting_structure": "a calculated one from the Open Quantum Materials Database"}, "values": {"filled_shells": {"Hg 5d": {"electrons_per_atom": 9.9, "centre_eV": -5.77, "lower_mark_eV": -7.2, "upper_mark_eV": -3.4}, "Pd 4d": {"electrons_per_atom": 8.1, "centre_eV": -3.99, "lower_mark_eV": -7.3, "upper_mark_eV": -1.5}, "O 2p": {"electrons_per_atom": 4.9, "centre_eV": -4.36, "lower_mark_eV": -7.3, "upper_mark_eV": -1.4}}, "shares_within_0.3_eV_of_the_valence_band_top_percent": {"O 2p": 63, "Pd 4d": 27, "Hg 5d": 7, "the rest": 2}, "shares_within_0.3_eV_of_the_conduction_band_bottom_percent": {"Pd 4d": 50, "O 2p": 39, "Hg 5d": 1, "the rest": 10}, "shares_of_the_highest_filled_state_percent": {"O 2p": 72, "Pd 4d": 18, "Hg 5d": 9, "the rest": 1}, "shares_of_the_lowest_empty_state_percent": {"Pd 4d": 47, "O 2p": 44, "Hg 5d": 2, "the rest": 8}}, "ground_state": {"method": "r²SCAN", "program": "our DFT code", "energy_above_hull_meV_per_atom": 0, "magnetic_order": "none"}, "notes_on_the_results": {"notes": ["The remaining notes are on the crystal's structure and ground state.", "In r²SCAN, a gap as narrow as this crystal's is often half the real one, or less."]}, "run_times": {"this_property": ["Our DFT code, r²SCAN single point with density of states (10 atoms, 250 k-points, 1,800-point k-mesh for the density of states): 8 s on 16 vCPUs (AMD EPYC)."]}}